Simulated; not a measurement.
{"formula": "Ba2Pt2Sn", "space_group": "C2/c", "property": "Mössbauer parameters", "of": {"nucleus": "119Sn"}, "method": {"name": "r²SCAN", "program": "dft", "known_error": "In our tests its isomer shifts missed 27 measured ones by 0.12 mm/s on average, and its splittings were typically a quarter off, and too large for tin(II)."}, "notes": ["The parameters are for atoms at rest. Velocities are for the γ ray of 23.87 keV. The splitting has the sign of eQVzz, for the excited level's tabulated quadrupole moment Q of −132 mb (Stone, IAEA, INDC(NDS)-0833, 2021).", "The isomer shift is against CaSnO₃ or SnO₂, from the density at the nucleus by a straight line that is fitted to the measured shifts of 27 sites. How well it ranks similar crystals hasn't been tested.", "Spin–orbit coupling is left out, which can move the gradients at and beside Pt and Sn. In our tests it moved some heavy elements' by next to nothing, and Bi's in Bi₂Se₃ by over half.", "Where the asymmetry is near 1, the signs and Vzz's axis say little."], "values": {"sites": {"Sn": {"isomer_shift_mm_per_s": 1.85, "quadrupole_splitting_mm_per_s": 0.41, "Vzz_1e21_V_per_m2": -4.39, "asymmetry": 0.88, "Vzz_axis": "along b"}}}, "structure": {"cell": {"a": 10.488, "b": 6.276, "c": 8.579, "beta": 102.95}, "sites": [["Ba", "8f", 0.1467, 0.1385, 0.1443], ["Pt", "8f", 0.1363, 0.3668, 0.4947], ["Sn", "4e", 0, 0.6207, 0.25]], "relaxed_in": "r²SCAN", "starting_structure": "a calculated one from the Alexandria database"}, "ground_state": {"method": "r²SCAN", "program": "dft", "energy_above_hull_meV_per_atom": 49, "magnetic_order": "none"}, "notes_on_the_results": {"notes": ["By Löwdin's projections, Sn's valence shell holds 1.38 s and 2.81 p electrons, of which the p orbital along the axis of Vzz holds 0.98 electrons, and the two across it 0.92 each on average. These counts move charge from anions to cations, so they compare only between sites with like neighbours, and to about 0.03 electron. In our tests an imbalance of under 0.2 electron followed the gradient poorly. In a few test crystals an s electron was worth about +3.6 mm/s of shift, and a p electron −0.4."]}, "run_times": {"this_property": ["r²SCAN single point with electric field gradients, 2 runs (10 atoms): 20 s (672 k-points) and 54 s (1,568 k-points) on 16 vCPUs.", "r²SCAN single point (10 atoms, 320 k-points): 20 s on 16 vCPUs (AMD EPYC).", "Together these used 25 vCPU-minutes."]}}